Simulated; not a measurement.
{"formula": "LaIrCuGa5", "space_group": "Imm2", "property": "Mössbauer parameters", "of": {"nucleus": "193Ir"}, "method": {"name": "r²SCAN", "program": "dft", "known_error": "These runs use's own PAW data, which differ from the ground state's."}, "notes": ["Spin–orbit coupling is left out, which can move the gradients at and beside Ir. In our tests it moved some heavy elements' by next to nothing, and Bi's in Bi₂Se₃ by over half."], "values": {"sites": {"Ir": {"isomer_shift_mm_per_s": 0.21, "quadrupole_splitting_mm_per_s": -0.61, "Vzz_1e21_V_per_m2": -3.93, "asymmetry": 0.05, "Vzz_axis": "along c (towards a neighbouring Ga)"}}}, "structure": {"cell": {"a": 4.095, "b": 7.054, "c": 9.932}, "sites": [["La", "2a", 0, 0, 0], ["Ir", "2b", 0, 0.5, 0.2247], ["Cu", "2b", 0, 0.5, 0.7486], ["Ga", "2b", 0, 0.5, 0.9822], ["Ga", "4d", 0, 0.1934, 0.3475], ["Ga", "4d", 0, 0.1924, 0.6459]], "relaxed_in": "r²SCAN", "starting_structure": "a calculated one from the Open Quantum Materials Database"}, "ground_state": {"method": "r²SCAN", "program": "dft", "energy_above_hull_meV_per_atom": 57, "magnetic_order": "none"}, "notes_on_the_results": {"notes": ["The parameters are for atoms at rest. Velocities are for the γ ray of 73 keV. The splitting has the sign of eQVzz, for the ground level's tabulated quadrupole moment Q of +751 mb (Stone, IAEA, INDC(NDS)-0833, 2021).", "By Löwdin's projections in the DFT code, Ir's d orbitals hold 8.15 electrons, and dxy + dx²−y² − (dxz + dyz)/2 − dz² is +0.01, with z along the axis of Vzz. These counts move charge from anions to cations, so they compare only between sites with like neighbours, and to about 0.03 electron. A positive imbalance makes Vzz more positive, but uneven p orbitals, which aren't counted, often outweigh it.", "The isomer shift is against Ir metal, from the density at the nucleus by a straight line that is fitted to the measured shifts of 7 sites. So few sites make the known error itself unsure, and five of them are complex ions, which we calculated in salts of our own choice."]}, "run_times": {"this_property": ["r²SCAN single point with electric field gradients (8 atoms, 2,880 k-points): 3.4 min on 4 vCPUs (Intel Xeon).", "r²SCAN single point with electric field gradients on a coarser k-mesh as a check (8 atoms, 1,536 k-points): 2.3 min on 4 vCPUs (Intel Xeon).", "r²SCAN single point (8 atoms, 640 k-points): 35 s on 4 vCPUs (AMD EPYC).", "Together these used 25 vCPU-minutes."]}}